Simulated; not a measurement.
{"formula": "Ti3Hg", "space_group": "Pm-3m", "property": "a calculation that gave no result", "of": {"calculation": "the spins' linear response", "settings": {"transition": "Curie", "functional": "r2SCAN"}}, "method": {"name": "the spins' linear response, for the crystal as relaxed in r²SCAN", "program": "dft"}, "notes": ["The remaining notes are on the crystal's structure and ground state.", "A real form can lie above another if it is made at high pressure or temperature. DFT can also misrank two forms, as r²SCAN puts rutile above anatase, and hcp Co above bcc.", "r²SCAN can give a metal moments that are too large, or that the real one lacks, and can choose the wrong order."], "caution": "The crystal's structure or ground state is in some doubt; see the notes after the results.", "structure": {"cell": {"a": 4.16}, "sites": [["Ti", "3c", 0, 0.5, 0.5], ["Hg", "1a", 0, 0, 0]], "relaxed_in": "r²SCAN", "starting_structure": "a calculated one from the Materials Project"}, "ground_state": {"method": "r²SCAN", "program": "dft", "energy_above_hull_meV_per_atom": 35, "magnetic_order": "ferromagnetic"}, "notes_on_the_results": {"notes": ["The calculation in r²SCAN gave no ordering temperature. On the response's finer mesh some of its spins lose over half of their moment, which makes it another magnetic state, so there are no values.", "The remaining notes are on the crystal's structure and ground state.", "The crystal lies 35 meV per atom above another structure of this formula, a measured one (COD 1523041) in space group Pm-3n."]}, "run_times": {"this_calculation": ["r²SCAN single point (4 atoms, 256 k-points, spin-polarised, light settings): 6 s on 4 vCPUs (AMD EPYC).", "r²SCAN single point with exchange couplings (4 atoms, 1,372 k-points, spin-polarised): 14 min on 4 vCPUs (AMD EPYC).", "Together these used 56 vCPU-minutes."]}}